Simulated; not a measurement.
{"formula": "Y2ScAg2", "space_group": "P4/mbm", "property": "electric field gradients and quadrupole couplings", "method": {"name": "r²SCAN", "program": "dft", "known_error": "In our tests on 74 crystals, none a known magnet or with a U, 83 quadrupole couplings lay typically 10% from the measured ones, but small ones can be far off, and in four salts with nearly degenerate d orbitals Fe's Mössbauer splittings were mostly 1.6 to 3 times too large."}, "notes": ["The gradients are for atoms at rest. Vzz is the tensor's principal value of largest size. A coupling is the size of eQVzz/h, for the isotope's tabulated quadrupole moment Q (Stone, IAEA, INDC(NDS)-0833, 2021).", "The gradients are those of the magnetic state, whose order, uneven filling of the orbitals or slight distortion can give a site a gradient or an asymmetry that the structure's symmetry forbids. Where it makes a site's atoms differ, the largest is given. An NQR line leaves out the hyperfine field of that order, which would split it.", "The remaining notes are on the crystal's structure and ground state.", "r²SCAN can give a metal moments that are too large, or that the real one lacks, and can choose the wrong order."], "caution": "Some of these results are doubtful; see the notes after them.", "structure": {"cell": {"a": 8.105, "c": 3.791}, "sites": [["Y", "4g", 0.168, 0.668, 0], ["Sc", "2b", 0, 0, 0.5], ["Ag", "4h", 0.3713, 0.8713, 0.5]], "relaxed_in": "r²SCAN", "starting_structure": "a calculated one from the Alexandria database"}, "values": {"sites": {"Y": {"Vzz_1e21_V_per_m2": 1.79, "asymmetry": 0.74}, "Sc": {"Vzz_1e21_V_per_m2": 1.24, "asymmetry": 0.0, "Vzz_axis": "along c", "isotope": "45Sc", "quadrupole_coupling_size_MHz": 6.6, "highest_NQR_line_MHz": 1.42}, "Ag": {"Vzz_1e21_V_per_m2": 9.92, "asymmetry": 0.04}}}, "ground_state": {"method": "r²SCAN", "program": "dft", "energy_above_hull_meV_per_atom": 62, "magnetic_order": "ferromagnetic", "kind_of_order_is_decided_in_this_method": false}, "notes_on_the_results": {"notes": ["At Y and Ag, a coarser mesh of k-points may change the gradient by up to a quarter, or by 0.04 × 10²¹ V/m² where it is small.", "The remaining notes are on the crystal's structure and ground state.", "The magnetic order is undecided, since the lowest states are too close to rank with confidence."]}, "run_times": {"this_property": ["r²SCAN single point with electric field gradients, 2 runs (10 atoms, spin-polarised): 40 s (792 k-points) and 77 s (1,470 k-points) on 16 vCPUs (AMD EPYC)."]}}